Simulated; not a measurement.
{"formula": "Tl2BaTe2", "space_group": "R-3m", "property": "relaxed structure and formation energy", "method": {"name": "r²SCAN+rVV10", "program": "our DFT code", "known_error": "On compounds with a large volume per atom in our tests, it missed measured formation enthalpies by 0.06 eV per atom and volumes by 1.7% on average. Its competing phases and elements may have used any of our builds. Put on one zero, their energies agreed within 0.13 meV per atom in nine of ten, but about one magnetic run in fifty ended in another state."}, "notes": ["A learned potential took the relaxation's first steps, and DFT finished it. No distortion of lower symmetry was looked for, except any that an order of spins or orbitals brings, so the crystal may be unstable against one.", "The values with spin–orbit coupling rest on a further run, with no atom moved. All the others leave it out. In our tests on six compounds, our DFT code and VASP differed by 0.01 eV per atom on average in the coupling's effect on the formation energy.", "The hull is built from a list of measured and predicted phases of these elements, in the same method. Most of those were relaxed by a learned potential and then loosely by DFT, which in a few left the potential's cell as it was.", "Without spin–orbit coupling, which lowers free atoms of Tl, Pb, Bi and Po, the cohesive energy is too high.", "The formation energy is relative to hcp Tl, bcc Ba and trigonal Te.", "Our list of phases has no other structure of this formula, so none was compared.", "The gap in r²SCAN+rVV10 is typically 20 to 30% too narrow, by our tests.", "With spin–orbit coupling a gap in r²SCAN+rVV10 is usually too narrow, so it needn't be nearer the real one than the gap without."], "values": {"formation_energy_eV_per_atom": -1.032, "energy_above_hull_meV_per_atom": 19, "cohesive_energy_eV_per_atom": 3.42, "band_gap_eV": 1.56, "gap_is_direct": false, "least_direct_gap_eV": 1.99, "density_g_per_cm3": 6.97, "volume_Å3_per_atom": 38.17, "magnetic_order": "none", "formation_energy_with_spin_orbit_eV_per_atom": -0.992, "band_gap_with_spin_orbit_eV": 1.35, "least_direct_gap_with_spin_orbit_eV": 1.35, "dimensions_of_bonding": 3, "is_polar": false, "nearest_neighbours_Å": {"Tl–Te": 3.25, "Ba–Te": 3.48}, "neighbours": {"Tl": "3 Te at 3.25 Å and 3 Tl at 3.41 Å", "Ba": "6 Te at 3.48 Å [BaTe₆ octahedron]", "Te": "3 Tl at 3.25 Å and 3 Ba at 3.48 Å"}, "lowest_mixture_of_other_formulas": [{"formula": "Tl2Te", "space_group": "C2/c", "share_of_atoms": 0.6, "formation_energy_eV_per_atom": -0.342, "structure_is_from": "the Materials Project"}, {"formula": "BaTe", "space_group": "Fm-3m", "share_of_atoms": 0.4, "formation_energy_eV_per_atom": -2.114, "structure_is_from": "the Materials Project"}], "energy_above_that_mixture_meV_per_atom": 19}, "structure": {"cell": {"a": 4.854, "c": 28.055}, "sites": [["Tl", "6c", 0, 0, 0.2012], ["Ba", "3a", 0, 0, 0], ["Te", "6c", 0, 0, 0.4066]], "relaxed_in": "r²SCAN+rVV10", "before_relaxation": {"source": "a calculated one from the Alexandria database", "space_group": "R-3m", "cell": {"a": 4.898, "c": 29.538}, "sites": [["Tl", "6c", 0, 0, 0.2062], ["Ba", "3a", 0, 0, 0], ["Te", "6c", 0, 0, 0.4037]]}}, "notes_on_the_results": {"notes": ["Through its 3 Te, Tl shares edges with 3 Ba, and corners with 6 Tl (Tl–Te–Tl 97°) and 3 Ba. Through its 6 Te, Ba shares edges with 6 Tl and 6 Ba, and corners with 6 Tl.", "The relaxed crystal is itself among the listed phases, one from Alexandria.", "No moments survive from a start with parallel spins.", "The band gap is indirect, from Γ to the zone-boundary point k = (0.5, 0, 0.5). The least direct gap lies at Γ. Here k is in the reciprocal axes of the conventional cell."]}, "run_times": {"relaxation_and_ground_state": ["The learned potential PET-MAD, first guess at the structure, which DFT may not use (5 atoms): 14 s on 4 vCPUs (AMD EPYC).", "Our DFT code, r²SCAN+rVV10 single point, 2 runs (5 atoms): 3 s (32 k-points) and 12 s (50 k-points, spin-polarised) on 4 vCPUs (Intel Xeon).", "Our DFT code, r²SCAN+rVV10 relaxation, 2 runs (5 atoms): 6 s (50 k-points, 7 steps) and 8 s (242 k-points, 4 steps) on 4 vCPUs.", "Our DFT code, r²SCAN+rVV10 single point with band energies, 2 runs (5 atoms, 50 k-points): 5 s (bands at 34 k-points) and 10 s (bands at 57 k-points) on 4 vCPUs.", "Our DFT code, r²SCAN+rVV10+SOC single point with band energies, 2 runs (5 atoms, 32 k-points): 7 s (bands at 10 k-points) and 12 s (with a search for the band edges over many further k-points) on 4 vCPUs.", "Together these used 5.1 vCPU-minutes."]}}